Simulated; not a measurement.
{"formula": "TbPtIn", "space_group": "P-62m", "property": "optical response and colour of a metal", "method": {"name": "r²SCAN", "program": "our DFT code", "known_error": "In our tests on 21 metals, its reflectance near 633 nm missed the measured one by 4 percentage points in the median, but by 19 to 28 in copper, TiN and AuAl₂, and in an earlier test by 38 in VN."}, "notes": ["The spectrum is that of independent particles, without local fields or spin–orbit coupling. The free electrons' damping isn't calculated, but taken as 0.1 eV. The transitions between bands are smeared by 0.1 eV, and their lifetimes, which would smooth peaks and dips, are left out.", "A reflectance is a flat surface's at normal incidence, and the colour is that of its mirror reflection in daylight. They and ε are means over polarisations. The film is free-standing and has that mean ε, and the sunlight is AM1.5G. The sphere is far smaller than the wavelength, and a value for a range is a mean over photon energy. The dip is the lowest clear local minimum from 390 to 750 nm, and its place is only rough.", "The 4f electrons of Tb are held in the core, so every transition from or to them is missing.", "The lowest plasmon is taken as the first energy at which ε₁ rises through zero with an ε₂ under 2, or under 5 if that zero is sharp. The strongest peak of energy loss can lie far higher. Over 8 eV ε₁ often grazes zero, so the plasmon can be many eV wide, and another zero could have counted. Its energy hasn't been tested against measurement.", "The remaining notes are on the crystal's structure and ground state.", "Tb is calculated as trivalent, with its 4f electrons held in the core, so their moment and levels are left out. Its PAW file is pslibrary's, regenerated with an added f projector that was set by agreement with VASP.", "The ground state's values with spin–orbit coupling are our DFT code's without it, plus the changes that VASP finds in r²SCAN, since our DFT code can't add it with our PAW files that hold 4f electrons in the core."], "caution": "The crystal's structure or ground state is in some doubt; see the notes after the results.", "structure": {"cell": {"a": 7.642, "c": 3.861}, "sites": [["Tb", "3f", 0.4068, 0, 0], ["Pt", "1a", 0, 0, 0], ["Pt", "2d", "1/3", "2/3", 0.5], ["In", "3g", 0.7404, 0, 0.5]], "relaxed_in": "r²SCAN", "starting_structure": "a calculated one from the Materials Project"}, "values": {"unscreened_plasma_energy_of_free_electrons_eV": 3.84, "least_unscreened_plasma_energy_over_polarisations_eV": 3.12, "polarisation_of_plasmon_and_onset": "along c", "lowest_plasmon_eV": 14.11, "interband_onset_eV": null, "reflectance_percent": {"450 nm": 50, "550 nm": 50, "633 nm": 49, "650 nm": 49}, "permittivity_at_633_nm": {"ε1": 4.2, "ε2": 18}, "dip_in_reflectance": {"wavelength_nm": 720, "reflectance_percent": 45}, "interband_ε2": {"0.5 eV": 38, "0.75 eV": 26, "1 eV": 23, "1.25 eV": 18, "1.5 eV": 19, "2 eV": 18, "3 eV": 11, "5 eV": 8.0}, "colour_CIELAB": {"L*": 76, "a*": -2, "b*": 0, "C*": 2}, "sunlight_absorbed_by_an_opaque_piece_percent": 46, "daylight_through_a_10_nm_film_percent": 24, "width_of_hyperbolic_range_eV": 0.0, "absorption_of_a_small_sphere_in_water_um2_per_um3": {"400 to 700 nm": 15, "700 to 1350 nm": 7.3}, "mean_interband_ε2_from_800_to_2500_nm": 23}, "ground_state": {"method": "r²SCAN", "program": "our DFT code", "energy_above_hull_meV_per_atom": 0, "magnetic_order_without_4f_moments": "none"}, "notes_on_the_results": {"notes": ["The free electrons' plasma energy is 3.84 eV (3.1 across c and 5.0 along c). The plasmon is given for light polarised along c, where the crystal conducts best. That polarisation's ε₁ first rises through zero at 1.50 eV, but with an ε₂ of 9.8 that is too damped to count as a plasmon. The lowest zero that is sharp, or has little loss, is the plasmon at 14.11 eV.", "For light polarised along c, the ε₂ of the transitions between bands is already over 1 at 0.3 eV, the lowest energy that is looked at, so no onset is given. A clear window, in which it stays under 1 just above the plasmon, is looked for only where the plasmon lies under 5 eV.", "At 633 nm, depending on the polarisation, it reflects 50% across c and 47% along c, a contrast of 3 points.", "Between 0.5 and 5 eV, a small sphere of it in water absorbs with its most prominent peak at 1.60 eV, where its cross-section for each volume is 9.9 μm² per μm³ and ε is 2.7 + 9.4i for the polarisation that absorbs most. By 5 eV that cross-section has risen further, to 66. The sphere's plasmon needs ε₁ near −3.5 and a small ε₂.", "From 1.13 eV to 1.56 eV, ε₁ is negative for one polarisation and positive for another, and that is the widest of several such stretches. But to count as hyperbolic it has to be larger in size than ε₂ in both, and no such range is 0.05 eV wide. Within that stretch it comes nearest at 1.28 eV, where ε is 7.0 + 24i across c and −6.8 + 12i along c.", "The remaining notes are on the crystal's structure and ground state.", "Learned potentials relaxed some other structures of this formula and put them higher, and DFT didn't calculate them, so one may still be lower."]}, "run_times": {"this_property": ["Our DFT code, r²SCAN single point with independent-particle optics (9 atoms, 396 k-points, 86 empty bands): 49 min on 4 vCPUs (AMD EPYC)."]}}